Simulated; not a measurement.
{"material": "amorphous Sc₀.₇Al₀.₃O₁.₅ on GaN", "family": "amorphous insulators on GaN and silicon carbide", "design": {"channel": "GaN", "host": "Sc", "guest": "Al", "share": 0.3, "nitrogen": 0}, "what": "one cell of amorphous Sc₀.₇Al₀.₃O₁.₅", "formula": "Al13Sc31O66", "method": "Quenched from the melt with the learned potential PET-MAD, which also gave the vibrations, and relaxed with its cell in r²SCAN (our DFT code). The gap with vibrations is from one snapshot, so its difference from the gap at rest is noisy. A gap is at Γ. It passes over one filled level for every 20 anions, and up to as many empty ones that are spread over fewer than ten atoms. Our DFT code is version 0.2.0, and VASP is version 6.6.1, in our patched build r10. PET-MAD gives forces in two ways, as the gradient of its energy and by a quicker direct prediction, which needn't agree with it. This cell was quenched with the gradient, and the glasses in the method's own check against measurements with the direct forces. The optical permittivity is from r²SCAN in VASP.", "check_against_measurements": {"summary": "Barriers for holes were compared with 18 photoemission values from three groups, mostly of simple oxides on GaN. A change of insulator within one group's values was 0.63 eV off, against 1.03 eV for predicting no change, but among the metal oxides alone it was hardly better than predicting no change. Barriers for electrons failed the same check (1.6 eV off, no better than no change), and oxynitrides, the interface's own dipole and the other properties are unchecked.", "properties": {"barrier for holes": {"bar": "missed, with an error in a change of 0.63 eV, where 0.5 was allowed and predicting no change gives 1.03", "least_change_taken_as_resolved": "0.65 eV"}}, "failed": {"barrier for electrons": "an error in a change of 1.63 eV, against a bar of 0.50 and 1.60 for predicting no change"}}, "known_limit": "Against 12 measured cases on GaN and SiC, ten of this method's conduction edges were within about 0.8 eV, as often high as low. MgO's was about 3 eV too low, and that of an oxide of Al and Ti 1.5 eV too high. So a change in the barrier for electrons between insulators was no better than predicting none.", "caveats": ["By our own rule, a cell is partly crystallised if its cations' strongest Bragg peak is over half a perfect crystal's. Glassy ones have 0.15 to 0.4 of it, and some lie between.", "The hybrid's gaps of these glasses can miss those of real films by about 2 eV either way. Silica's is 9.9 eV against a measured 8.9 (Afanas'ev and Stesmans, 2000), and MgO's barriers on GaN are 2.3 eV for holes and 0.1 for electrons, against a measured 1.2 and 2.8 (Supardan and colleagues, 2019)."], "quench_ps": 13.8, "partly_crystallised": false, "density_g_cm3": 3.41, "optical_permittivity_zz": 3.64, "gap_ev": {"r2scan": 4.483, "hse06": 5.627, "dielectric_dependent_pbe0": 6.619, "dielectric_dependent_pbe0_with_vibrations": 6.144}, "cations": {"Al": {"anions_around": 4.308, "median_bond_angstrom": 1.791}, "Sc": {"anions_around": 5.742, "median_bond_angstrom": 2.094}}, "largest_force_left_ev_angstrom": 0.042, "structure_from_learned_potential": {"lattice_angstrom": [[11.132, 0.0, 0.0], [0.0, 11.132, 0.0], [0.0, 0.0, 11.132]], "sites_fractional": [["Sc", 0.6372, 0.9253, 0.922], ["O", 0.7947, 0.9489, 0.0153], ["O", 0.6509, 0.7493, 0.9602], ["Sc", 0.5883, 0.1888, 0.37], ["Al", 0.7403, 0.2813, 0.6324], ["Sc", 0.1805, 0.9159, 0.7613], ["O", 0.1712, 0.5584, 0.7251], ["Sc", 0.568, 0.6041, 0.7167], ["Sc", 0.7728, 0.6324, 0.2815], ["O", 0.231, 0.4702, 0.4605], ["Al", 0.2812, 0.827, 0.489], ["O", 0.0911, 0.3398, 0.829], ["Sc", 0.7619, 0.6097, 0.956], ["Al", 0.4294, 0.005, 0.1493], ["Sc", 0.936, 0.3555, 0.9229], ["Al", 0.9604, 0.0588, 0.6036], ["O", 0.2066, 0.0472, 0.8746], ["Sc", 0.8016, 0.1252, 0.0043], ["Sc", 0.8534, 0.5814, 0.6061], ["O", 0.8759, 0.6611, 0.1198], ["O", 0.4749, 0.9901, 0.8167], ["O", 0.7409, 0.6698, 0.7109], ["O", 0.6302, 0.1291, 0.9425], ["Sc", 0.1102, 0.2637, 0.2305], ["O", 0.303, 0.9241, 0.6283], ["O", 0.3963, 0.1192, 0.0411], ["Al", 0.5768, 0.4564, 0.2164], ["O", 0.6144, 0.755, 0.2983], ["O", 0.397, 0.5427, 0.7897], ["O", 0.294, 0.9199, 0.1449], ["O", 0.8882, 0.4869, 0.2926], ["O", 0.3997, 0.6765, 0.0475], ["O", 0.4719, 0.2612, 0.8258], ["Sc", 0.6434, 0.3292, 0.8954], ["Sc", 0.9166, 0.8327, 0.0629], ["Sc", 0.1354, 0.859, 0.2598], ["O", 0.1226, 0.7643, 0.4379], ["O", 0.5906, 0.4126, 0.6524], ["O", 0.9141, 0.7607, 0.8942], ["O", 0.541, 0.5995, 0.5326], ["Sc", 0.1453, 0.3187, 0.5505], ["O", 0.6465, 0.5242, 0.3535], ["O", 0.476, 0.3501, 0.4437], ["O", 0.9346, 0.8721, 0.2798], ["Sc", 0.5499, 0.9118, 0.3802], ["Sc", 0.1843, 0.0402, 0.0568], ["O", 0.0113, 0.9676, 0.729], ["O", 0.7764, 0.3125, 0.7819], ["Sc", 0.8885, 0.0561, 0.3175], ["O", 0.2439, 0.949, 0.3905], ["Al", 0.9028, 0.3983, 0.4248], ["O", 0.6188, 0.5117, 0.8841], ["O", 0.8486, 0.915, 0.5691], ["Al", 0.1498, 0.0705, 0.3956], ["O", 0.9995, 0.3797, 0.1139], ["O", 0.0692, 0.1752, 0.6316], ["Sc", 0.4643, 0.2879, 0.6426], ["O", 1.0, 0.4559, 0.5363], ["O", 0.8421, 0.6696, 0.4493], ["O", 0.2796, 0.6996, 0.5876], ["O", 0.7044, 0.0414, 0.3908], ["O", 0.7763, 0.326, 0.0211], ["O", 0.0135, 0.0176, 0.4586], ["Al", 0.3133, 0.6713, 0.7394], ["O", 0.4598, 0.7536, 0.7369], ["O", 0.2883, 0.3108, 0.659], ["O", 0.8997, 0.5227, 0.8646], ["O", 0.7172, 0.9427, 0.7608], ["O", 0.832, 0.1526, 0.603], ["Sc", 0.8532, 0.8304, 0.7375], ["Sc", 0.9491, 0.814, 0.4593], ["Sc", 0.2255, 0.7354, 0.0406], ["Sc", 0.0289, 0.5615, 0.1483], ["O", 0.9487, 0.1675, 0.919], ["O", 0.8427, 0.144, 0.1742], ["Al", 0.3468, 0.4276, 0.3636], ["Sc", 0.5551, 0.7393, 0.1126], ["O", 0.1496, 0.6895, 0.2025], ["Al", 0.476, 0.1221, 0.9006], ["O", 0.0876, 0.8805, 0.0629], ["Al", 0.4528, 0.9025, 0.6857], ["O", 0.2774, 0.3534, 0.2418], ["O", 0.5441, 0.9348, 0.5586], ["O", 0.11, 0.602, 0.9942], ["Al", 0.6031, 0.4549, 0.4931], ["Sc", 0.1377, 0.6027, 0.5428], ["O", 0.2183, 0.76, 0.8426], ["Sc", 0.7014, 0.021, 0.5934], ["O", 0.4391, 0.5385, 0.2914], ["O", 0.6091, 0.1917, 0.5719], ["Sc", 0.2507, 0.4165, 0.803], ["O", 0.0926, 0.0696, 0.2427], ["O", 0.4148, 0.7846, 0.4039], ["O", 0.1784, 0.2148, 0.0752], ["O", 0.6529, 0.5746, 0.1296], ["Sc", 0.341, 0.2987, 0.0851], ["O", 0.5047, 0.3885, 0.0867], ["O", 0.4804, 0.0608, 0.291], ["O", 0.7687, 0.3988, 0.5184], ["Sc", 0.0388, 0.6344, 0.8347], ["Sc", 0.8326, 0.3246, 0.1941], ["Al", 0.5098, 0.6539, 0.3851], ["O", 0.3017, 0.4242, 0.9721], ["O", 0.938, 0.2633, 0.3495], ["O", 0.5424, 0.9163, 0.0904], ["Sc", 0.0838, 0.1636, 0.8096], ["O", 0.184, 0.2203, 0.4095], ["O", 0.6552, 0.3137, 0.2632], ["O", 0.983, 0.6986, 0.6482], ["Sc", 0.4507, 0.5232, 0.9696]]}, "structure_after_r2scan": {"lattice_angstrom": [[11.08, -0.161, 0.105], [-0.161, 11.423, 0.07], [0.105, 0.07, 10.778]], "sites_fractional": [["Sc", 0.6413, 0.9306, 0.9337], ["O", 0.8007, 0.9568, 0.0258], ["O", 0.6546, 0.7582, 0.9642], ["Sc", 0.5857, 0.1851, 0.3721], ["Al", 0.7486, 0.2721, 0.6301], ["Sc", 0.1698, 0.9251, 0.7556], ["O", 0.1705, 0.576, 0.719], ["Sc", 0.5596, 0.606, 0.7137], ["Sc", 0.772, 0.6254, 0.2844], ["O", 0.2305, 0.4638, 0.4564], ["Al", 0.2819, 0.8295, 0.4835], ["O", 0.0836, 0.3607, 0.8192], ["Sc", 0.7581, 0.6206, 0.9401], ["Al", 0.4261, 0.9952, 0.1604], ["Sc", 0.9183, 0.3615, 0.897], ["Al", 0.9749, 0.0721, 0.6173], ["O", 0.2053, 0.0431, 0.8752], ["Sc", 0.8066, 0.1303, 0.0087], ["Sc", 0.8548, 0.5682, 0.634], ["O", 0.8725, 0.6573, 0.1146], ["O", 0.4773, 0.987, 0.822], ["O", 0.7347, 0.668, 0.7241], ["O", 0.6311, 0.1244, 0.9549], ["Sc", 0.1059, 0.2624, 0.2196], ["O", 0.3035, 0.9184, 0.6271], ["O", 0.3926, 0.1071, 0.0497], ["Al", 0.5814, 0.4478, 0.2123], ["O", 0.6188, 0.7424, 0.3037], ["O", 0.3903, 0.5613, 0.798], ["O", 0.292, 0.9083, 0.145], ["O", 0.896, 0.491, 0.2882], ["O", 0.397, 0.6792, 0.0493], ["O", 0.4712, 0.2522, 0.8365], ["Sc", 0.6322, 0.3336, 0.9092], ["Sc", 0.9127, 0.8318, 0.0673], ["Sc", 0.1314, 0.8534, 0.2621], ["O", 0.1225, 0.764, 0.4385], ["O", 0.5731, 0.4201, 0.6548], ["O", 0.908, 0.7607, 0.894], ["O", 0.5421, 0.5975, 0.5242], ["Sc", 0.1445, 0.3175, 0.5573], ["O", 0.6576, 0.5026, 0.3463], ["O", 0.4736, 0.3442, 0.4416], ["O", 0.9338, 0.8675, 0.2806], ["Sc", 0.5632, 0.9101, 0.3709], ["Sc", 0.1891, 0.0337, 0.0608], ["O", 0.9973, 0.9472, 0.7127], ["O", 0.7679, 0.3183, 0.7812], ["Sc", 0.8882, 0.0414, 0.319], ["O", 0.2378, 0.9506, 0.3902], ["Al", 0.9091, 0.4115, 0.4289], ["O", 0.6137, 0.512, 0.8813], ["O", 0.8194, 0.8924, 0.551], ["Al", 0.1522, 0.073, 0.3954], ["O", 0.0038, 0.3804, 0.1076], ["O", 0.0921, 0.1673, 0.6591], ["Sc", 0.4613, 0.2883, 0.6466], ["O", 0.0035, 0.4593, 0.5483], ["O", 0.8423, 0.6497, 0.4562], ["O", 0.2921, 0.6962, 0.5718], ["O", 0.7075, 0.044, 0.3843], ["O", 0.7762, 0.3259, 0.0227], ["O", 0.0097, 0.0298, 0.4632], ["Al", 0.3121, 0.6845, 0.7338], ["O", 0.4619, 0.759, 0.732], ["O", 0.2885, 0.3259, 0.6709], ["O", 0.8963, 0.5308, 0.8344], ["O", 0.7192, 0.9472, 0.7652], ["O", 0.8404, 0.1491, 0.6087], ["Sc", 0.8433, 0.8296, 0.7329], ["Sc", 0.9408, 0.7957, 0.4703], ["Sc", 0.2265, 0.7389, 0.0377], ["Sc", 0.0252, 0.5594, 0.1435], ["O", 0.945, 0.179, 0.9027], ["O", 0.8655, 0.152, 0.1795], ["Al", 0.3468, 0.4166, 0.3595], ["Sc", 0.5539, 0.735, 0.1183], ["O", 0.1424, 0.6883, 0.2015], ["Al", 0.4794, 0.1144, 0.9065], ["O", 0.0857, 0.8792, 0.0612], ["Al", 0.4532, 0.9048, 0.6864], ["O", 0.2801, 0.341, 0.2334], ["O", 0.5437, 0.9403, 0.5536], ["O", 0.1145, 0.6019, 0.9852], ["Al", 0.6012, 0.4535, 0.4921], ["Sc", 0.1431, 0.6011, 0.5329], ["O", 0.2136, 0.7713, 0.8356], ["Sc", 0.7043, 0.0188, 0.5923], ["O", 0.4414, 0.5327, 0.2905], ["O", 0.6141, 0.194, 0.5746], ["Sc", 0.2442, 0.4409, 0.805], ["O", 0.1006, 0.0734, 0.2377], ["O", 0.4131, 0.7911, 0.387], ["O", 0.1748, 0.2114, 0.0457], ["O", 0.6418, 0.5729, 0.12], ["Sc", 0.3449, 0.289, 0.0727], ["O", 0.5111, 0.379, 0.079], ["O", 0.4772, 0.0562, 0.3009], ["O", 0.7709, 0.3971, 0.525], ["Sc", 0.04, 0.6503, 0.8294], ["Sc", 0.8401, 0.3257, 0.1991], ["Al", 0.4944, 0.6575, 0.3842], ["O", 0.3052, 0.4228, 0.9734], ["O", 0.9548, 0.2832, 0.355], ["O", 0.5464, 0.9111, 0.1154], ["Sc", 0.1108, 0.1921, 0.846], ["O", 0.1896, 0.218, 0.4176], ["O", 0.6553, 0.3028, 0.2571], ["O", 0.9769, 0.7016, 0.6457], ["Sc", 0.4505, 0.5279, 0.978]]}, "run_times": ["r²SCAN and HSE06 on the channel's crystal in our DFT code (4 atoms): 11 s on 16 vCPUs (Intel Xeon).", "melt and quench of the insulator on the channel with PET-MAD, 10 runs (292 atoms): 882 to 1,529 s each on 16 vCPUs (AMD EPYC, Intel Xeon).", "r²SCAN relaxation of the stack in our DFT code, 10 runs (382 atoms): 391 to 1,156 s each on 16 vCPUs (Intel Xeon).", "melt, quench and vibrations of the glass with PET-MAD, on its energy's gradient, 6 runs (110 atoms): 1,768 to 1,846 s each on 4 vCPUs (Intel Xeon).", "r²SCAN relaxation of the glass in our DFT code, 6 runs (110 atoms): 106 to 324 s each on 16 vCPUs (AMD EPYC, Intel Xeon).", "levels of the glass in our DFT code, once with HSE06 and twice with dielectric-dependent PBE0, 6 runs (110 atoms): 231 to 377 s each on 16 vCPUs (AMD EPYC, Intel Xeon)."]}